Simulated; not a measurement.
{"material": "P-3m1 NiTe₂(0001) on P-6m2 WN(0001)", "family": "joints between two conductors", "design": {"substrate": "WN", "film": "NiTe2", "fit": 1}, "method": "One abrupt interface between two stoichiometric slabs in vacuum, at 0 K, with the film strained to the substrate. Indices are on the axes of each space group's standard setting. Each crystal was relaxed beforehand in r²SCAN+rVV10 in VASP. The learned potential PET-MAD ranked its faces and endings, and with D3 chose the arrangement, and but for magnetic metals and some other magnets set the film's thinning and inner displacements and each slab's far face, which DFT holds as they are. r²SCAN+rVV10 in our DFT code (PAW, 480 eV, dipole correction) relaxed up to 6 Å on each side of the interface, and the same atoms of each slab alone, for up to three pairs of endings. The values are those of the pair with the highest work of separation less the cost of its two cuts, which is the potential's less what the bare slabs gain in DFT.", "check_against_measurements": {"summary": "The works were compared with published values for 30 pairs. The 6 pairs of solid elements, whose values rest on estimated surface energies, were 0.27 J/m² off (root mean square), but the 24 of a metal on a carbide, nitride or boride, mostly measured as liquid drops and then raised by 28% (the median by which the solid metals' calculated surface energies exceed their liquids' measured surface tensions), were 1.3 J/m² too high on average, and their differences hardly beat predicting none (1.15 against 1.26 J/m²). The work functions of 41 faces, nearly all of elements, were 0.31 eV off, and 0.11 eV too low on average. Works between other compounds, and the distance, are unchecked. About a fifth of the library was added after this comparison: most of its magnets, ordered alloys and semimetals, every crystal of over 24 atoms, and those with Pr, Nd or a noble gas.", "properties": {"work of separation": {"bar": "missed, with an error in a change of 1.18 J/m², against a bar of 0.45 and 1.44 for predicting no change", "least_change_taken_as_resolved": "1.45 J/m²"}, "contact potential": {"bar": "missed, with an error in a change of 0.41 eV, against a bar of 0.30 and 0.82 for predicting no change", "least_change_taken_as_resolved": "0.45 eV"}}}, "warnings": ["Nothing tests how far the two crystals would react in time, or whether this interface could be grown. Other faces, endings or oxygen contents can give very different values."], "substrate": {"formula": "WN", "space_group": "P-6m2", "lattice_lengths_A": [2.845, 2.845, 2.888], "face": "(0001)", "cells_in_the_ending": 1, "outer_planes_before_relaxing": "W, N at 1.4 Å, W at 2.9 Å", "on_the_relaxed_bare_face": "each element's outermost atom lies at a depth of 0.0 Å for W and 1.4 Å for N", "bare_work_function_eV": 5.28}, "film": {"formula": "NiTe2", "space_group": "P-3m1", "lattice_lengths_A": [3.849, 3.849, 5.288], "face": "(0001)", "cells_in_the_ending": 1, "outer_planes_before_relaxing": "Te, Ni at 1.3 Å, Te at 2.6 Å", "on_the_relaxed_bare_face": "each element's outermost atom lies at a depth of 0.0 Å for Te and 1.4 Å for Ni", "note": "The lattice lengths are the unstrained crystal's, and the bare levels the strained film's.", "bare_work_function_eV": 4.68}, "fit": "4 cells of NiTe₂(0001) on 7 of WN(0001), with [1-210] along [5-4-10], in 49.1 Å² and 92 atoms; the film is strained by −2.2% and −2.2% in the plane and +3.7% along its normal", "values": {"work_of_separation_J_per_m2": 2.58, "shortest_distance_across_A": 2.67, "contact_potential_eV": -0.6}, "standard_errors": {}, "definitions": {"work_of_separation_J_per_m2": "The energy to part the interface into two relaxed slabs, with the film still strained.", "shortest_distance_across_A": "The shortest distance between an atom of the substrate and one of the film.", "contact_potential_eV": "The film's work function less the substrate's, on the bare faces that join."}, "search": ["the learned potential PET-MAD, with D3's dispersion, relaxed 32 placings of 2 pairs of endings, and has a work of separation of 2.20 J/m² for this one", "WN ends, before relaxing and in one cell of its face, in W, N at 1.4 Å, W at 2.9 Å", "NiTe₂ ends, before relaxing and in one cell of its face, in Te, Ni at 1.3 Å, Te at 2.6 Å"], "other_endings": ["in the same DFT with WN ending in N, W at 1.4 Å, N at 2.9 Å, which ranks 1.52 J/m² behind: contact potential −2.45 eV and work of separation 1.08 J/m², with a bare work function of 7.13 eV for WN and Te–N nearest across (its joined cell's furthest atom, of N, moved 0.31 Å)"], "bonding": "shortest distance across 2.67 Å (Te–W, the film's atom first); contacts within 1.17 times their covalent radii and 0.7 Å of both atoms' shortest: Te–W 20.4 per nm² at 2.67–3.41 Å", "structure": {"cell_A": [[-1.422, 7.391, 0.0], [-5.69, -4.927, 0.0], [0.0, 0.0, 40.32]], "symbols": "N W N W N W N W N W N W N W N W N W N W N W N W N W N W N W N W N W N W N W N W N W N W N W N W N W N W N W N W Te Ni Te Te Ni Te Te Ni Te Te Ni Te Te Ni Te Te Ni Te Te Ni Te Te Ni Te Te Ni Te Te Ni Te Te Ni Te Te Ni Te", "substrate_atoms": 56, "positions_from_the_learned_potential_A": [[-4.26, -0.82, 7.16], [-4.26, -2.46, 8.29], [-4.26, -0.82, 9.82], [-4.27, -2.46, 11.19], [-4.27, -0.82, 12.62], [-4.27, -2.47, 14.05], [-4.28, -0.82, 15.46], [-4.29, -2.46, 16.89], [-5.68, 1.65, 7.16], [-5.68, 0.0, 8.29], [-5.69, 1.64, 9.82], [-5.69, 0.0, 11.19], [-5.69, 1.64, 12.63], [-5.7, 0.0, 14.07], [-5.7, 1.63, 15.49], [-5.68, -0.01, 16.94], [-2.84, 1.65, 7.16], [-2.84, 0.0, 8.29], [-2.84, 1.64, 9.82], [-2.84, 0.0, 11.19], [-2.85, 1.64, 12.62], [-2.85, -0.01, 14.05], [-2.85, 1.64, 15.46], [-2.82, 0.0, 16.89], [-4.26, 4.11, 7.16], [-4.26, 2.47, 8.29], [-4.26, 4.11, 9.82], [-4.27, 2.47, 11.19], [-4.27, 4.1, 12.62], [-4.27, 2.45, 14.06], [-4.28, 4.09, 15.47], [-4.27, 2.46, 16.93], [-5.68, -3.28, 7.16], [-7.11, 2.47, 8.29], [-5.69, -3.28, 9.82], [-5.69, -4.93, 11.19], [-5.69, -3.29, 12.62], [-7.11, 2.46, 14.07], [-5.7, -3.29, 15.47], [-1.42, 7.38, 16.94], [-1.42, 4.11, 7.16], [-1.42, 2.47, 8.29], [-1.42, 4.11, 9.82], [-1.42, 2.47, 11.19], [-1.42, 4.11, 12.62], [-1.42, 2.46, 14.06], [-1.43, 4.1, 15.47], [-1.43, 2.45, 16.91], [-1.42, -0.82, 7.16], [-2.84, 4.93, 8.29], [-1.42, -0.82, 9.82], [-2.84, 4.93, 11.19], [-1.42, -0.82, 12.62], [-2.85, 4.92, 14.05], [-1.42, -0.83, 15.47], [-2.85, 4.89, 16.89], [-4.97, -2.09, 33.16], [-5.68, -4.14, 31.78], [-1.42, 2.43, 30.45], [-4.97, -2.09, 27.65], [-5.69, -4.14, 26.3], [-1.42, 2.43, 24.94], [-4.96, -2.04, 22.18], [-5.7, -4.13, 20.86], [-1.43, 2.44, 19.58], [-2.84, 4.07, 33.16], [-3.55, 2.02, 31.78], [-4.97, 3.66, 30.45], [-2.84, 4.07, 27.65], [-3.55, 2.02, 26.3], [-4.97, 3.66, 24.94], [-2.9, 4.08, 22.19], [-3.54, 2.02, 20.87], [-5.15, 3.75, 19.26], [-5.69, 1.61, 33.16], [-6.4, -0.45, 31.78], [-2.13, 6.12, 30.45], [-5.69, 1.61, 27.65], [-6.4, -0.44, 26.3], [-2.13, 6.13, 24.94], [-5.69, 1.62, 22.11], [-6.41, -0.45, 20.86], [-2.12, 5.96, 19.27], [-2.13, 0.37, 33.16], [-2.84, -1.68, 31.78], [-4.26, -0.04, 30.45], [-2.13, 0.38, 27.65], [-2.84, -1.67, 26.3], [-4.26, -0.03, 24.94], [-2.11, 0.33, 22.19], [-2.85, -1.67, 20.84], [-4.12, 0.08, 19.27]], "relaxed_positions_A": [[-4.26, -0.82, 7.16], [-4.26, -2.46, 8.29], [-4.26, -0.82, 9.82], [-4.27, -2.46, 11.19], [-4.27, -0.82, 12.64], [-4.28, -2.46, 14.07], [-4.28, -0.8, 15.48], [-4.28, -2.46, 16.91], [-5.68, 1.65, 7.16], [-5.68, 0.0, 8.29], [-5.69, 1.64, 9.82], [-5.69, 0.0, 11.19], [-5.69, 1.64, 12.62], [-5.7, 0.0, 14.07], [-5.69, 1.64, 15.49], [-5.66, 0.0, 16.95], [-2.84, 1.65, 7.16], [-2.84, 0.0, 8.29], [-2.84, 1.64, 9.82], [-2.84, 0.0, 11.19], [-2.85, 1.64, 12.63], [-2.84, 0.01, 14.07], [-2.84, 1.66, 15.48], [-2.84, 0.01, 16.91], [-4.26, 4.11, 7.16], [-4.26, 2.47, 8.29], [-4.26, 4.11, 9.82], [-4.27, 2.47, 11.19], [-4.27, 4.1, 12.64], [-4.26, 2.45, 14.07], [-4.28, 4.1, 15.48], [-4.28, 2.49, 16.95], [-5.68, -3.28, 7.16], [-7.11, 2.47, 8.29], [-5.69, -3.28, 9.82], [-5.69, -4.93, 11.19], [-5.69, -3.28, 12.62], [-7.11, 2.47, 14.07], [-5.7, -3.29, 15.48], [-1.44, 7.36, 16.95], [-1.42, 4.11, 7.16], [-1.42, 2.47, 8.29], [-1.42, 4.11, 9.82], [-1.42, 2.47, 11.19], [-1.42, 4.11, 12.62], [-1.42, 2.47, 14.07], [-1.41, 4.1, 15.48], [-1.42, 2.46, 16.96], [-1.42, -0.82, 7.16], [-2.84, 4.93, 8.29], [-1.42, -0.82, 9.82], [-2.84, 4.93, 11.19], [-1.42, -0.82, 12.64], [-2.84, 4.92, 14.07], [-1.41, -0.82, 15.48], [-2.84, 4.91, 16.91], [-4.97, -2.07, 33.14], [-5.68, -4.12, 31.76], [-1.42, 2.45, 30.43], [-4.97, -2.06, 27.63], [-5.69, -4.12, 26.27], [-1.42, 2.45, 24.92], [-4.97, -2.0, 22.23], [-5.68, -4.1, 20.9], [-1.42, 2.45, 19.63], [-2.84, 4.09, 33.14], [-3.55, 2.04, 31.76], [-4.97, 3.68, 30.43], [-2.84, 4.1, 27.63], [-3.55, 2.04, 26.27], [-4.97, 3.69, 24.92], [-2.91, 4.06, 22.23], [-3.54, 2.02, 20.9], [-5.11, 3.78, 19.31], [-5.69, 1.63, 33.14], [-6.4, -0.42, 31.76], [-2.13, 6.14, 30.43], [-5.69, 1.63, 27.63], [-6.4, -0.42, 26.27], [-2.13, 6.15, 24.92], [-5.69, 1.62, 22.15], [-6.42, -0.43, 20.9], [-2.14, 5.98, 19.31], [-2.13, 0.4, 33.14], [-2.84, -1.66, 31.76], [-4.26, -0.01, 30.43], [-2.13, 0.4, 27.63], [-2.84, -1.65, 26.27], [-4.26, -0.01, 24.92], [-2.07, 0.35, 22.23], [-2.84, -1.66, 20.9], [-4.11, 0.05, 19.32]], "largest_force_eV_per_A": 0.013}, "run_times": ["structure search with the learned potential PET-MAD and D3 (92 atoms): 104 s on 16 vCPUs (Intel Xeon).", "r²SCAN+rVV10 relaxation of a slab in our DFT code, 5 runs (36 to 92 atoms): 65 to 388 s each on 16 vCPUs (AMD EPYC, Intel Xeon).", "r²SCAN+rVV10 single point of a slab in our DFT code, 5 runs (36 to 92 atoms): 77 to 367 s each on 16 vCPUs (AMD EPYC, Intel Xeon)."]}